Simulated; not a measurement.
{"formula": "CdZnSe2", "space_group": "I-42d", "property": "point defect", "of": {"defect": "In on Cd's site"}, "method": {"name": "HSE06 supercell at one k-point, with the atoms held where r²SCAN+rVV10 left them after a search in PBEsol, and corrected for its size", "program": "VASP 6.6.1, with our DFT code for the band gap and the permittivities, and pydefect 0.10.1 for the correction", "known_error": "Twenty donors' levels were 0.13 eV from measured ones on average, but the eight deeper than 0.1 eV were 0.3 off and the worst 1.2."}, "notes": ["Charges from +1 to −1 were calculated, in a supercell of 48 atoms whose images lie 11.0 Å apart. There, at one mean-value k-point, away from Γ, VASP relaxed eleven defect structures with PBEsol, and then, with r²SCAN+rVV10, the best at each charge that the defect held. A relaxation stops, often at its first step in the second functional, once it is predicted to gain under 4 meV more in the first or 8 meV in the second, and that gain is counted. One that runs out of steps may have up to 50 meV left. The size correction (after Kumagai and Oba) uses a static permittivity of 9.7.", "Only the nearest neighbours are listed, so longer bonds may be left out.", "A shallow level's depth isn't the hybrid's own, since the model takes its mass and permittivity from the study in r²SCAN.", "The remaining notes are on the crystal's structure and ground state.", "The gap in r²SCAN+rVV10 is typically 20 to 30% too narrow, by our tests."], "structure": {"cell": {"a": 5.895, "c": 11.604}, "sites": [["Cd", "4a", 0, 0, 0], ["Zn", "4b", 0, 0, 0.5], ["Se", "8d", 0.278, 0.25, 0.125]], "relaxed_in": "r²SCAN+rVV10", "starting_structure": "a calculated one from the Alexandria database"}, "values": {"host_band_gap_eV": 1.9, "stable_charges": [1, 0], "transition_levels": [{"charges": "+1/0", "above_valence_band_eV": 1.88, "below_conduction_band_eV": 0.02, "kind": "shallow donor"}]}, "ground_state": {"method": "r²SCAN+rVV10", "program": "our DFT code", "energy_above_hull_meV_per_atom": 4, "magnetic_order": "none"}, "notes_on_the_results": {"notes": ["VASP then ran HSE06 on two of the defect's structures and on the perfect cell, with the atoms held. Those are the states that were stable in r²SCAN or might become so, and the hybrid hasn't tested any other charge. The valence-band top is the perfect cell's highest level, moved by r²SCAN's step from its k-point to the true top, and the gap of 1.9 eV is HSE06's by our DFT code.", "As the Fermi level rises through the gap, the defect's charge goes from +1 to 0. (+1/0) is shallow: no deeper state of its electron was found, and a hydrogen-like model with a calculated band mass of 0.12 free-electron masses binds it by roughly 0.018 eV. No negative state was found to be stable in the gap.", "Counting from the valence-band top, the study from r²SCAN+rVV10's energies, in the same gap, has (+1/0) shallow, about 0.018 eV from the conduction-band bottom by a hydrogen-like model.", "At a charge of +1, it has 4 Se at 2.59 Å, where Cd had 4 Se at 2.64 Å."]}, "run_times": {"this_property": ["Our DFT code, r²SCAN single point, 2 runs (8 atoms): 6 s (75 k-points) and 8 s (200 k-points) on 4 vCPUs (AMD EPYC).", "Our DFT code, r²SCAN single point with band energies, 3 runs (8 atoms): from 6 s (75 k-points, bands at 3 k-points) to 10 s (5×5×5 k-mesh, bands at 4 k-points) on 4 vCPUs (AMD EPYC), summing to 26 s.", "Our DFT code, HSE06 single point (8 atoms, 75 k-points): 26 s on 16 vCPUs (AMD EPYC).", "Our DFT code, r²SCAN DFPT Γ-point phonons, permittivity and Born charges with their ground state (8 atoms, 147 k-points, further k-points of its own for the field's response): 54 s on 16 vCPUs (AMD EPYC).", "pydefect, finite-size charge corrections, 17 runs: 2 to 3 s each on 4 vCPUs (AMD EPYC), summing to 36 s.", "Its runs, timed or not, include those on the perfect crystal, and the semilocal search for the defect's structures."]}}